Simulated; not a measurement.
{"material": "amorphous SiO₂", "defect": "Se in place of O", "method": "These results are calculated by density functional theory, in the hybrid HSE06 unless a key names another functional. The film is modelled by 6 periodic cells, with no surface, which were chosen from 12 for a low energy, a wide gap and few dangling bonds. First the learned potential PET-MAD-S 1.6 quenched them from the melt at about 80 K/ps, with springs to keep hot anions from pairing. r²SCAN then aged each by keeping whichever of over 100 local disturbances lowered it, and r²SCAN+rVV10 relaxed it to zero stress. Plain r²SCAN then relaxed its atoms once more. Each site is a random O atom of a cell. The film only relaxes about the defect, and isn't melted or annealed with it, so an impurity that was there during growth may be bonded otherwise. Our plane-wave PAW DFT code relaxed each charge at fixed volume and spin, first in r²SCAN (500 eV) from distorted starts and from the neighbouring charges' structures, and then in HSE06 (450 eV) from the best of those, at the k-point (¼, ¼, ¼), with Γ too for the band edges. Spin–orbit coupling and zero-point motion are left out. Charged cells have Kumagai and Oba's correction, and vertical levels that of Gake et al., both in our own code, with the film's dielectric constants from perturbation theory in r²SCAN, at Γ in one to three of its cells.", "known_error": "In our tests, mostly on vacancies, H and main-group guests in oxides and nitrides, a site's thermodynamic level in HSE06 moved by 0.05 eV in VASP at the same structures (root mean square), by 0.2 in a cell four times as large, and by 0.2 with 60% more starts, which moved a mean of six sites by 0.1. Most hardly moved, and a few by 1 eV or more. Those starts moved HSE06's vertical levels by 0.4 eV, and formation energies in both HSE06 and r²SCAN by 0.2, apart from two sites in Si₃N₄. Where we compared them, HSE06's gaps of such cells lay from about 1.5 eV under measured ones (SiO₂ and AlN) to about 1 over (Nb₂O₅), so whether a level near an edge is in a real film's gap isn't settled.", "check_against_measurements": "In HSE06, eleven vertical levels in amorphous oxides were 0.9 eV from measured absorption, photoemission and detrapping energies (root mean square), which misses our bar of 0.6, though an absorption also has the attraction that these leave out. The error in a change was 1.2 eV, against 2.1 for predicting none. HSE06's thermodynamic levels in two silicate glasses failed against redox potentials in melts: under 80% of pairs were in order, and changes were worse than predicting none. A melt compensates each charge and these cells don't, and the errors follow the defect's charge, by about 1 eV for each unit.", "warnings": ["Some of these results are doubtful; see the notes after them."], "definitions": "A level is the Fermi level at which two relaxed charges are equal in energy, whatever barrier lies between them. A vertical level keeps the atoms of its first charge, and has no attraction between electron and hole. Each method's edges are its own highest filled and lowest empty levels of the same cell with nothing added. They can be tail states, and they and the film's own traps can lie on the miscoordinated atoms that a fast quench leaves. U is the level at which a charge gains an electron less that at which it loses one. It is given only at sites where every carrier is on or beside the defect, so its mean needn't be the difference of the mean levels. A carrier counts as spread if under about half of it lies in a sphere of 15 atoms' volume. So small a cell can't hold a shallow, hydrogen-like state. A state with no unpaired electron is spin-restricted. Each method has its own state of each charge, which is the lowest that it found, except that one with a spread carrier has to be 0.7 eV lower to count, and one with a carrier trapped elsewhere 0.5 eV. Charges that weren't tried can be lower, as the film itself can trap further carriers. A bond is any contact within 0.45 Å of the covalent radii's sum that no third atom bridges at over 80°. Formation energies have the Fermi level at the method's own valence edge, and exchange atoms with trigonal Se and O₂ molecules. They leave out what the glass itself gained, where undoing the defect shows a gain. An atom's spin or share is that in its Voronoi cell.", "charges_tried": ["+2", "+1", "0", "−1"], "site": "2 of 6", "place_angstrom": [11.51, 7.32, 4.8], "bonds_of_the_O_that_was_there_in_r2scan": "Si at 1.63, Si at 1.63 Å", "the_host_cells_atoms_by_number_of_bonds_in_r2scan": {"O": {"2": 72}, "Si": {"4": 36}}, "structure_before_relaxing_made_from_the_r2scan_host": {"lattice_angstrom": [[11.727, 0.015, -0.007], [0.015, 11.403, 0.171], [-0.007, 0.171, 11.573]], "positions_angstrom": {"O1": [3.82, 2.45, 1.67], "O2": [4.86, 1.62, 11.24], "O3": [5.85, 9.45, 1.54], "O4": [7.17, 10.68, 3.38], "O5": [0.85, 3.22, 7.81], "O6": [8.36, 8.76, 2.03], "O7": [6.43, 3.31, 5.99], "O8": [9.11, 4.17, 11.43], "O9": [11.18, 3.27, 10.03], "O10": [3.22, 9.47, 1.35], "O11": [8.32, 3.77, 4.19], "O12": [1.16, 5.36, 11.24], "O13": [7.91, 1.78, 7.53], "O14": [8.79, 6.46, 0.84], "O15": [11.63, 5.28, 2.88], "O16": [5.78, 6.83, 11.23], "O17": [3.09, 5.37, 9.44], "O18": [7.32, 2.04, 10.7], "O19": [3.64, 5.29, 0.4], "O20": [8.17, 5.28, 6.36], "O21": [9.35, 11.15, 6.89], "O22": [2.46, 0.52, 0.26], "O23": [4.16, 6.84, 4.23], "O24": [1.59, 3.27, 2.78], "O25": [9.71, 1.6, 11.51], "O26": [4.35, 0.02, 2.32], "O27": [10.11, 4.2, 7.78], "O28": [1.82, 3.36, 5.32], "O29": [9.74, 2.1, 5.67], "O30": [3.39, 2.97, 7.4], "O31": [10.5, 1.63, 8.13], "O32": [2.71, 7.66, 7.98], "O33": [7.91, 6.12, 9.99], "O34": [2.26, 5.29, 6.94], "O35": [10.15, 9.5, 11.03], "O36": [11.37, 3.28, 1.02], "O37": [10.45, 6.17, 10.46], "O38": [9.48, 6.71, 3.33], "O39": [6.07, 1.78, 3.05], "O40": [0.41, 8.67, 6.94], "O41": [2.91, 10.07, 10.35], "O42": [8.49, 11.21, 10.05], "O43": [2.39, 10.21, 7.74], "O44": [5.48, 5.63, 2.1], "O45": [10.49, 5.0, 5.21], "O46": [3.56, 0.79, 8.89], "O47": [9.61, 8.83, 5.98], "O48": [8.69, 1.38, 3.32], "O49": [3.83, 4.37, 3.79], "O50": [10.86, 8.05, 1.54], "O51": [5.88, 4.16, 11.47], "O52": [2.65, 8.63, 5.55], "O53": [0.72, 6.24, 8.84], "O54": [0.58, 7.9, 10.9], "O55": [0.8, 9.96, 0.5], "O56": [4.88, 9.89, 8.46], "O57": [7.2, 9.56, 7.13], "O58": [6.25, 5.4, 4.52], "O59": [7.83, 11.16, 0.94], "O60": [7.63, 8.71, 10.56], "O61": [7.03, 0.81, 5.27], "O62": [10.34, 6.71, 7.13], "O63": [10.8, 2.86, 3.47], "O64": [5.33, 1.24, 7.14], "O65": [3.54, 1.84, 4.09], "O66": [5.32, 2.93, 9.14], "O67": [4.46, 9.29, 3.81], "O68": [5.12, 8.33, 6.26], "O69": [9.31, 9.15, 8.58], "O70": [6.15, 7.63, 8.66], "O71": [2.7, 3.19, 10.94], "Si72": [8.33, 0.85, 11.11], "Si73": [0.28, 6.41, 10.38], "Si74": [0.06, 3.68, 2.53], "Si75": [5.88, 2.74, 10.65], "Si76": [4.47, 9.85, 2.3], "Si77": [10.8, 6.07, 4.03], "Si78": [5.82, 8.86, 7.63], "Si79": [11.47, 8.79, 0.22], "Si80": [9.37, 1.3, 7.03], "Si81": [6.67, 1.8, 6.49], "Si82": [3.46, 10.57, 8.91], "Si83": [10.33, 3.1, 11.4], "Si84": [8.88, 9.63, 10.06], "Si85": [6.84, 7.34, 10.1], "Si86": [11.11, 3.1, 8.43], "Si87": [3.4, 1.83, 0.23], "Si88": [8.82, 9.66, 7.13], "Si89": [2.02, 8.8, 7.04], "Si90": [7.33, 9.98, 1.93], "Si91": [4.92, 5.55, 3.63], "Si92": [2.36, 10.31, 0.25], "Si93": [4.12, 8.26, 4.99], "Si94": [10.93, 7.91, 6.2], "Si95": [4.49, 1.52, 2.82], "Si96": [7.23, 0.81, 3.68], "Si97": [7.3, 4.45, 5.26], "Si98": [9.41, 2.56, 4.17], "Si99": [9.04, 5.75, 11.09], "Si100": [2.69, 3.24, 3.97], "Si101": [2.24, 6.15, 8.3], "Si102": [2.64, 4.81, 10.9], "Si103": [4.38, 2.0, 8.19], "Si104": [9.36, 7.51, 1.93], "Si105": [5.25, 5.38, 0.51], "Si106": [9.77, 5.28, 6.65], "Si107": [2.07, 3.68, 6.87], "Se108": [11.51, 7.32, 4.8]}}, "gap_in_hse06_ev": 7.51, "gap_in_r2scan_ev": 6.36, "levels": [{"charges": "+2/+1", "above_valence_edge_in_hse06_ev": 0.64, "below_conduction_edge_in_hse06_ev": 6.87, "above_valence_edge_in_r2scan_ev": -0.3}, {"charges": "+1/0", "above_valence_edge_in_hse06_ev": 1.92, "below_conduction_edge_in_hse06_ev": 5.59, "above_valence_edge_in_r2scan_ev": 1.08}, {"charges": "0/−1", "above_valence_edge_in_hse06_ev": 7.53, "below_conduction_edge_in_hse06_ev": -0.02, "above_valence_edge_in_r2scan_ev": 6.51, "notes_on_hse06": ["Here it lies above the conduction edge, so charge −1 is at best metastable."]}], "vertical_levels": [{"from_charge": "+2", "to_charge": "+1", "above_valence_edge_in_hse06_ev": 3.88, "below_conduction_edge_in_hse06_ev": 3.63}, {"from_charge": "+1", "to_charge": "0", "above_valence_edge_in_hse06_ev": 3.11, "below_conduction_edge_in_hse06_ev": 4.4}, {"from_charge": "0", "to_charge": "+1", "above_valence_edge_in_hse06_ev": 0.81, "below_conduction_edge_in_hse06_ev": 6.7}, {"from_charge": "−1", "to_charge": "0", "above_valence_edge_in_hse06_ev": 4.98, "below_conduction_edge_in_hse06_ev": 2.53}], "u_by_charge_in_hse06_ev": {"+1": 1.28, "0": 5.61}, "states_in_hse06": [{"charge": "+2", "unpaired_electrons": 0, "carriers": "on or beside the defect", "lowest_of_the_charges_tried_at_fermi_levels": "below 0.64 eV", "formation_energy_in_r2scan_ev": 3.28, "correction_included_in_hse06_ev": 1.79, "bonds_of_the_added_Se": "O at 2.04, Si at 2.45 Å", "new_bonds_between_anions": ["O52–Se108 at 2.04 Å"], "other_minima": [{"uncorrected_energy_over_this_in_hse06_ev": 0.28, "unpaired_electrons": 0}, {"uncorrected_energy_over_this_in_hse06_ev": 0.91, "unpaired_electrons": 2, "carriers": "some trapped elsewhere in the film"}], "unpaired_electrons_tried_in_either_method": [0, 2], "starts": {"HSE06": 3, "r²SCAN": 13}, "largest_force_ev_per_angstrom": 0.044, "relaxed_positions_of_atoms_that_moved_over_0.15_angstrom": {"O3": [5.81, 9.36, 1.75], "O7": [6.59, 3.42, 5.9], "O11": [8.53, 3.98, 4.14], "O14": [8.86, 6.46, 1.02], "O20": [8.31, 5.42, 6.28], "O21": [9.2, 11.23, 6.8], "O35": [10.25, 9.3, 10.87], "O37": [10.48, 6.2, 10.66], "O38": [9.74, 7.01, 3.5], "O40": [0.2, 8.67, 7.25], "O41": [2.75, 10.12, 10.24], "O43": [2.36, 10.17, 7.59], "O45": [10.86, 5.64, 5.49], "O47": [9.46, 8.78, 6.1], "O48": [8.66, 1.52, 3.27], "O50": [10.9, 8.2, 1.6], "O52": [2.25, 8.29, 5.52], "O54": [0.7, 7.84, 11.06], "O57": [7.0, 9.57, 7.12], "O60": [7.66, 8.7, 10.38], "O62": [10.06, 6.77, 7.69], "O64": [5.3, 1.37, 7.02], "O67": [4.05, 9.27, 3.83], "O68": [4.8, 8.37, 6.3], "O69": [9.39, 9.23, 8.42], "Si73": [0.32, 6.36, 10.53], "Si77": [11.08, 6.28, 4.03], "Si78": [5.64, 8.8, 7.65], "Si88": [8.55, 9.82, 6.96], "Si89": [1.82, 8.74, 7.14], "Si93": [3.93, 8.16, 4.96], "Si94": [10.39, 8.26, 7.33], "Si97": [7.44, 4.58, 5.19], "Si99": [9.06, 5.76, 11.24], "Si106": [9.84, 5.45, 6.77], "Se108": [12.58, 8.21, 4.03]}}, {"charge": "+1", "unpaired_electrons": 1, "carriers": "on or beside the defect", "lowest_of_the_charges_tried_at_fermi_levels": "above 0.64 eV and below 1.92 eV", "formation_energy_in_r2scan_ev": 2.98, "correction_included_in_hse06_ev": 0.58, "bonds_of_the_added_Se": "Si at 2.33, Si at 2.37 Å", "atoms_with_most_spin": [{"atom": "Se108", "spin": 0.82}], "unpaired_electrons_tried_in_either_method": [1], "starts": {"HSE06": 1, "r²SCAN": 13}, "largest_force_ev_per_angstrom": 0.038, "relaxed_positions_of_atoms_that_moved_over_0.15_angstrom": {"O5": [1.01, 3.24, 7.85], "O7": [6.61, 3.33, 5.97], "O11": [8.44, 3.78, 4.1], "O15": [11.42, 5.1, 2.5], "O20": [8.36, 5.33, 6.19], "O27": [10.29, 4.17, 7.57], "O30": [3.52, 3.01, 7.31], "O31": [10.67, 1.61, 7.96], "O36": [11.49, 2.98, 0.87], "O40": [0.44, 8.77, 7.07], "O45": [10.7, 5.05, 5.05], "O62": [10.56, 6.68, 6.97], "O63": [10.82, 2.71, 3.34], "O64": [5.47, 1.3, 7.19], "Si74": [0.06, 3.49, 2.36], "Si77": [10.8, 5.92, 3.71], "Si86": [11.22, 3.08, 8.33], "Si94": [10.97, 8.06, 6.29], "Si106": [9.94, 5.28, 6.49], "Se108": [12.05, 7.83, 4.19]}}, {"charge": "0", "unpaired_electrons": 0, "lowest_of_the_charges_tried_at_fermi_levels": "above 1.92 eV", "formation_energy_in_r2scan_ev": 4.06, "bonds_of_the_added_Se": "Si at 2.22, Si at 2.25 Å", "unpaired_electrons_tried_in_either_method": [0], "starts": {"HSE06": 1, "r²SCAN": 9}, "largest_force_ev_per_angstrom": 0.039, "relaxed_positions_of_atoms_that_moved_over_0.15_angstrom": {"O5": [1.0, 3.25, 7.86], "O9": [11.11, 3.27, 9.89], "O13": [8.07, 1.79, 7.5], "O15": [11.35, 5.11, 2.47], "O20": [8.31, 5.31, 6.22], "O25": [9.69, 1.53, 11.35], "O26": [4.23, -0.01, 2.44], "O27": [10.27, 4.16, 7.54], "O29": [9.78, 2.02, 5.53], "O31": [10.68, 1.61, 7.95], "O34": [2.4, 5.33, 7.0], "O36": [11.49, 2.99, 0.86], "O42": [8.35, 11.16, 10.01], "O45": [10.58, 5.0, 4.99], "O52": [2.75, 8.74, 5.67], "O62": [10.55, 6.67, 6.94], "O63": [10.78, 2.71, 3.31], "O64": [5.48, 1.27, 7.23], "Si74": [0.02, 3.53, 2.35], "Si77": [10.79, 5.98, 3.71], "Si80": [9.49, 1.27, 6.93], "Si86": [11.21, 3.09, 8.3], "Si94": [11.06, 7.99, 6.16], "Si106": [9.92, 5.28, 6.45], "Se108": [12.21, 7.59, 4.27]}}, {"charge": "−1", "unpaired_electrons": 1, "carriers": "on or beside the defect", "formation_energy_in_r2scan_ev": 10.57, "correction_included_in_hse06_ev": 0.26, "bonds_of_the_added_Se": "Si at 2.16 Å", "atoms_with_most_spin": [{"atom": "Si94", "spin": 0.4, "from_the_added_atom_angstrom": 2.8, "bonds": "O at 1.67, O at 1.67, O at 1.68 Å"}, {"atom": "Se108", "spin": 0.36}], "unpaired_electrons_tried_in_either_method": [1], "starts": {"HSE06": 1, "r²SCAN": 11}, "largest_force_ev_per_angstrom": 0.022, "relaxed_positions_of_atoms_that_moved_over_0.15_angstrom": {"O5": [1.03, 3.21, 7.87], "O7": [6.61, 3.29, 6.0], "O11": [8.45, 3.67, 4.13], "O13": [8.08, 1.76, 7.52], "O15": [11.16, 4.98, 2.45], "O20": [8.36, 5.28, 6.21], "O21": [9.48, 11.08, 6.98], "O23": [4.29, 6.76, 4.43], "O25": [9.7, 1.53, 11.3], "O26": [4.24, -0.03, 2.47], "O27": [10.31, 4.17, 7.53], "O29": [9.82, 1.94, 5.57], "O30": [3.53, 2.96, 7.29], "O31": [10.68, 1.62, 8.01], "O35": [10.19, 9.67, 10.96], "O36": [11.5, 2.91, 0.87], "O38": [9.6, 6.81, 3.33], "O40": [0.42, 8.74, 6.77], "O42": [8.33, 11.15, 10.01], "O45": [10.67, 5.01, 5.01], "O50": [10.78, 8.1, 1.41], "O52": [2.85, 8.8, 5.63], "O58": [6.36, 5.27, 4.44], "O62": [10.51, 6.71, 6.99], "O63": [10.87, 2.56, 3.34], "O64": [5.49, 1.25, 7.21], "O67": [4.57, 9.13, 3.74], "O68": [5.28, 8.33, 6.28], "Si74": [0.0, 3.48, 2.36], "Si77": [11.0, 6.02, 3.73], "Si80": [9.52, 1.24, 6.98], "Si81": [6.82, 1.79, 6.51], "Si86": [11.22, 3.11, 8.32], "Si94": [10.96, 7.92, 5.93], "Si97": [7.46, 4.41, 5.19], "Si98": [9.47, 2.42, 4.08], "Si106": [9.97, 5.31, 6.44], "Se108": [12.82, 7.16, 3.91]}}], "notes_on_the_results": {"warnings": ["HSE06 often shares a hole between two O in silica, as at five of our six sites of Al there, where spin resonance finds it on one."]}}